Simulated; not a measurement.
{"material": "amorphous SiO₂/largely crystalline HfO₂ with an oxide layer of 75% Zr and 25% Ta", "family": "dipole layers between amorphous silica and largely crystalline hafnia", "design": {"dopant": "Zr", "codopant": "Ta", "share": 25}, "added_cations_1e14_per_cm2": {"Ta": 1.81, "Zr": 5.44}, "method": "Learned potentials made this structure. NEP89 quenched the two films, and PET-MAD relaxed them, and then, with every mass set to 25 u, melted the middle of the stack at 5000 K, held it at 3200 K for 4.5 ps, cooled it to 1400 K in 9 ps and then to 100 K, and relaxed it. r²SCAN at 500 eV (PAW, Γ point, dipole correction) then relaxed it for up to 12 steps, towards 0.12 eV/Å. Atoms tagged 0 stayed where the potentials put them, and those tagged 2 moved as one body. The undoped stacks' and crystalline oxides' values were calculated beforehand in the DFT code, with the same PAW files. A threshold shift is the vacuum step of a blank, which is the same stack with a layer of HfO₂, less this stack's.", "check_against_measurements": "This method missed its check: for six elements, differences between mean shifts were 0.32 V off, where 0.25 was allowed and predicting no change gives 0.44. That supports a large change's direction, and not its size. The other quantities are unchecked. No measured shift was compared for Zr.", "limits": "There is no silicon channel, gate metal or fixed charge, and the layer was put at the interface by hand. The potentials have no explicit long-range electrostatics. PET-MAD's energies favour large dipoles more than r²SCAN's do, so it probably exaggerates differences between layers. The slab's free faces can set its gap. The melt's height is fixed by an assumed volume for each oxide, which the added thickness mostly repeats.", "note": "This is one small glass. Its step scatters from glass to glass by 0.6 to 1.2 V, depending on the layer, so only the mean of many is a prediction. A state's shares are as the DFT code divides it among the atoms, and another division would give other shares.", "zero_of_the_shifts": "The blank only adds HfO₂ to HfO₂, which should shift nothing, yet its vacuum step lies 0.26 ± 0.05 V from that of the stack with no layer, for an unknown cause. So the zero of these shifts is unsure by about that much, and those from the blank were mostly more negative than the measured ones. This layer's mean shift is negative from the blank and positive from the stack with no layer, so the calculation doesn't show which way it moves a threshold.", "threshold_shift_of_all_cells_V": {"mean": -0.126, "standard_error": 0.059, "cells": 127, "mean_from_the_stack_with_no_layer": 0.139}, "r2SCAN": {"vacuum_step_hafnia_less_silica_eV": -2.181, "slab_gap_eV": 2.102, "highest_filled_state_shares": {"O": 0.32, "Si": 0.68, "Hf": 0.0, "Zr": 0.0, "Ta": 0.0}, "lowest_empty_state_shares": {"O": 0.35, "Si": 0.01, "Hf": 0.09, "Zr": 0.53, "Ta": 0.02}, "threshold_shift_V": 0.812, "largest_force_left_eV_per_angstrom": 2.047, "dopants": {"Ta": {"effective_coordination_number": 4.93, "oxygen_bond_angstrom": 1.92, "share_of_its_oxygens_on_Si": 0.45, "share_of_its_oxygens_on_Hf": 0.27}, "Zr": {"effective_coordination_number": 5.01, "oxygen_bond_angstrom": 2.063, "share_of_its_oxygens_on_Si": 0.36, "share_of_its_oxygens_on_Hf": 0.36}}, "Si_O_Si_bridges": 39, "oxygens_on_one_Si": 16, "O_O_bonds": 1}, "structure_from_the_learned_potentials": {"cell_angstrom": [10.5, 10.5, 29.0], "elements": "O O Si O O O O Si Si O O Si O O O Si O O Si Si Si O O Si O O O Si O O Si Si O O O O O Si Si O O O Si Si O O Si O O Si O O O O O O O O O Si O Si Si O O O O Si Si O O Si Hf O O O Hf Hf O O O Hf O Hf O Hf Hf O O Hf Hf O O O O Hf O O O O Hf Hf O Hf Hf O O O O O O O O O Hf Hf Hf Hf O O O O O Hf O O Hf O O O O Hf O O O Hf Hf O O O Hf O O O O Zr O O O Zr O Zr Zr O O Ta O O O O O O O O O O Zr Ta Zr", "tags": "1000101110101100011011011111001100111011010100010001010111100101000010001122121211112122222221222112121221121122111212221221111111121222112212211111111111111111111111111", "positions_angstrom": [[9.987, 2.607, 10.565], [0.514, 7.755, 7.823], [7.578, 5.099, 5.862], [5.448, 2.96, 7.216], [2.284, 6.441, 13.943], [6.96, 9.418, 5.644], [8.338, 9.149, 12.525], [7.206, 4.027, 13.19], [2.914, 0.37, 9.416], [1.35, 4.02, 5.277], [2.048, 8.279, 15.976], [0.034, 3.964, 6.262], [1.534, 1.041, 9.962], [3.114, 0.338, 13.275], [3.249, 5.728, 5.508], [6.077, 6.374, 8.115], [7.47, 6.648, 5.288], [8.305, 4.612, 10.171], [1.012, 2.242, 10.911], [3.808, 7.034, 6.272], [3.343, 4.113, 10.855], [0.875, 3.804, 18.444], [5.039, 7.69, 5.443], [8.462, 3.059, 10.676], [5.929, 3.766, 18.524], [7.979, 9.819, 9.997], [7.588, 2.028, 9.768], [7.406, 5.834, 10.774], [6.71, 7.757, 7.548], [0.316, 5.029, 7.453], [7.906, 0.615, 9.057], [1.484, 0.48, 13.395], [4.504, 6.445, 7.646], [2.979, 3.756, 7.349], [2.766, 7.507, 18.462], [3.207, 5.61, 11.454], [1.833, 3.587, 10.538], [4.164, 3.02, 8.173], [7.561, 8.786, 11.177], [3.523, 3.164, 15.049], [4.05, 3.232, 5.025], [6.923, 5.359, 12.249], [5.555, 2.891, 5.609], [2.637, 6.836, 15.488], [9.461, 0.794, 8.456], [3.743, 1.508, 8.581], [9.966, 0.881, 6.926], [3.824, 10.322, 10.604], [0.534, 10.145, 6.614], [2.902, 4.169, 5.757], [2.411, 9.718, 8.353], [6.222, 6.171, 9.7], [6.595, 4.036, 5.097], [5.929, 3.414, 13.909], [0.008, 2.388, 6.649], [5.97, 8.714, 11.268], [3.308, 8.094, 12.191], [9.864, 2.73, 16.277], [0.736, 9.65, 12.892], [0.559, 6.25, 8.464], [9.084, 4.483, 5.696], [5.659, 6.56, 16.159], [1.488, 8.949, 7.267], [4.275, 3.974, 9.496], [8.576, 0.774, 6.116], [6.12, 1.372, 5.434], [6.996, 5.216, 7.397], [7.029, 0.372, 6.37], [2.426, 6.742, 12.35], [2.605, 8.134, 6.381], [6.599, 0.377, 7.995], [6.583, 7.89, 5.924], [1.834, 1.976, 18.629], [0.309, 9.083, 19.675], [6.554, 5.552, 23.967], [1.634, 0.304, 22.161], [4.413, 3.751, 19.858], [2.746, 9.051, 22.443], [6.953, 7.031, 15.343], [9.411, 3.802, 21.963], [5.496, 5.674, 20.003], [1.639, 5.732, 18.413], [8.42, 3.707, 18.44], [9.833, 3.818, 19.87], [4.111, 2.054, 23.931], [1.356, 9.007, 17.708], [0.159, 0.301, 23.548], [4.164, 0.305, 21.967], [9.36, 2.054, 23.922], [2.748, 2.054, 22.452], [7.995, 5.551, 22.439], [9.358, 5.557, 23.919], [6.555, 9.047, 23.968], [2.982, 2.052, 20.32], [1.302, 2.052, 23.975], [5.41, 0.298, 23.552], [4.162, 3.801, 21.968], [0.472, 0.597, 17.944], [3.146, 9.057, 20.464], [6.881, 3.8, 22.16], [4.233, 7.351, 19.789], [5.409, 7.299, 23.546], [8.356, 0.436, 18.316], [5.409, 3.8, 23.553], [7.997, 2.051, 22.445], [8.133, 7.484, 18.413], [2.98, 5.407, 20.099], [1.632, 3.802, 22.162], [8.23, 5.58, 20.279], [5.703, 7.054, 17.773], [9.409, 7.301, 21.956], [6.882, 0.3, 22.158], [0.233, 5.662, 20.051], [5.519, 8.922, 19.753], [7.007, 2.033, 18.8], [0.157, 3.802, 23.551], [7.038, 9.293, 18.435], [2.745, 5.554, 22.445], [1.301, 5.554, 23.969], [9.413, 0.306, 21.96], [10.022, 9.196, 16.611], [4.16, 7.299, 21.961], [6.554, 2.048, 23.972], [4.308, 0.195, 19.798], [8.304, 2.031, 20.372], [2.89, 0.147, 18.349], [9.715, 0.302, 19.812], [5.497, 1.994, 20.219], [0.343, 1.996, 20.105], [9.725, 7.314, 14.522], [2.144, 5.66, 16.494], [0.156, 7.301, 23.543], [8.281, 9.172, 20.291], [1.628, 7.302, 22.151], [4.112, 9.05, 23.918], [7.995, 9.051, 22.437], [7.027, 5.541, 18.641], [5.775, 0.444, 18.295], [6.879, 7.301, 22.15], [1.303, 9.049, 23.968], [9.633, 7.389, 19.793], [9.361, 9.052, 23.913], [4.11, 5.554, 23.923], [5.177, 1.217, 15.448], [5.881, 4.945, 16.355], [6.466, 10.379, 14.758], [8.278, 4.291, 14.39], [3.972, 3.097, 11.902], [5.293, 8.946, 13.954], [9.862, 0.649, 15.988], [0.242, 7.163, 18.003], [4.895, 3.113, 16.38], [4.36, 2.111, 13.543], [5.681, 0.647, 12.854], [8.232, 7.258, 10.892], [8.394, 3.792, 16.211], [3.529, 3.128, 18.025], [7.056, 2.523, 16.637], [4.256, 6.918, 15.528], [7.23, 9.238, 16.448], [8.366, 0.562, 14.761], [0.9, 6.949, 11.832], [7.913, 2.969, 12.179], [1.119, 1.784, 12.462], [8.583, 5.57, 16.895], [1.009, 0.768, 14.908], [10.074, 8.098, 12.813], [4.559, 9.523, 12.314], [8.715, 7.556, 16.195]]}, "structure_after_r2SCAN": {"cell_angstrom": [10.5, 10.5, 29.0], "elements": "O O Si O O O O Si Si O O Si O O O Si O O Si Si Si O O Si O O O Si O O Si Si O O O O O Si Si O O O Si Si O O Si O O Si O O O O O O O O O Si O Si Si O O O O Si Si O O Si Hf O O O Hf Hf O O O Hf O Hf O Hf Hf O O Hf Hf O O O O Hf O O O O Hf Hf O Hf Hf O O O O O O O O O Hf Hf Hf Hf O O O O O Hf O O Hf O O O O Hf O O O Hf Hf O O O Hf O O O O Zr O O O Zr O Zr Zr O O Ta O O O O O O O O O O Zr Ta Zr", "tags": "1000101110101100011011011111001100111011010100010001010111100101000010001122121211112122222221222112121221121122111212221221111111121222112212211111111111111111111111111", "positions_angstrom": [[9.974, 2.611, 10.636], [0.514, 7.755, 7.823], [7.578, 5.099, 5.862], [5.448, 2.96, 7.216], [2.493, 6.427, 13.896], [6.96, 9.418, 5.644], [8.211, 9.186, 12.549], [7.218, 4.08, 13.172], [2.879, 0.39, 9.372], [1.35, 4.02, 5.277], [2.334, 8.279, 15.907], [0.034, 3.964, 6.262], [1.498, 1.043, 9.93], [3.182, 0.265, 13.195], [3.249, 5.728, 5.508], [6.077, 6.374, 8.115], [7.47, 6.648, 5.288], [8.332, 4.627, 10.209], [1.015, 2.247, 10.888], [3.808, 7.034, 6.272], [3.361, 4.081, 10.841], [1.215, 3.801, 18.298], [5.039, 7.69, 5.443], [8.446, 3.058, 10.68], [6.287, 3.777, 18.329], [8.023, 9.837, 10.002], [7.592, 2.037, 9.758], [7.428, 5.857, 10.77], [6.71, 7.757, 7.548], [0.316, 5.029, 7.453], [7.909, 0.626, 9.036], [1.545, 0.427, 13.271], [4.504, 6.445, 7.646], [2.979, 3.756, 7.349], [3.07, 7.512, 18.383], [3.239, 5.583, 11.414], [1.852, 3.575, 10.51], [4.164, 3.02, 8.173], [7.522, 8.809, 11.136], [3.641, 2.834, 15.131], [4.05, 3.232, 5.025], [6.936, 5.428, 12.261], [5.555, 2.891, 5.609], [2.921, 6.856, 15.401], [9.461, 0.794, 8.456], [3.743, 1.508, 8.581], [9.966, 0.881, 6.926], [3.78, 10.326, 10.56], [0.534, 10.145, 6.614], [2.902, 4.169, 5.757], [2.411, 9.718, 8.353], [6.249, 6.183, 9.707], [6.595, 4.036, 5.097], [5.923, 3.52, 13.927], [0.008, 2.388, 6.649], [5.945, 8.658, 11.115], [3.292, 8.074, 12.064], [10.221, 2.736, 16.02], [0.744, 9.666, 12.644], [0.559, 6.25, 8.464], [9.084, 4.483, 5.696], [5.857, 6.667, 16.244], [1.488, 8.949, 7.267], [4.313, 3.936, 9.515], [8.576, 0.774, 6.116], [6.12, 1.372, 5.434], [6.996, 5.216, 7.397], [7.029, 0.372, 6.37], [2.465, 6.699, 12.303], [2.605, 8.134, 6.381], [6.599, 0.377, 7.995], [6.583, 7.89, 5.924], [2.232, 2.019, 18.5], [0.677, 9.062, 19.521], [6.957, 5.545, 23.833], [2.038, 0.297, 22.027], [4.813, 3.744, 19.724], [3.149, 9.044, 22.309], [7.234, 7.516, 15.678], [9.815, 3.795, 21.829], [5.924, 5.628, 19.942], [2.014, 5.704, 18.315], [8.783, 3.696, 18.282], [10.208, 3.807, 19.747], [4.515, 2.047, 23.798], [1.823, 9.079, 17.686], [0.563, 0.293, 23.414], [4.568, 0.298, 21.833], [9.764, 2.046, 23.789], [3.152, 2.046, 22.318], [8.399, 5.544, 22.305], [9.762, 5.549, 23.785], [6.959, 9.04, 23.834], [3.394, 2.046, 20.165], [1.706, 2.045, 23.841], [5.814, 0.291, 23.418], [4.566, 3.794, 21.834], [0.829, 0.651, 17.867], [3.525, 9.065, 20.3], [7.285, 3.792, 22.026], [4.59, 7.346, 19.702], [5.812, 7.292, 23.412], [8.712, 0.373, 18.112], [5.813, 3.793, 23.419], [8.401, 2.044, 22.311], [8.453, 7.424, 18.316], [3.399, 5.412, 19.941], [2.036, 3.795, 22.028], [8.653, 5.544, 20.136], [5.881, 7.078, 17.834], [9.813, 7.293, 21.822], [7.285, 0.293, 22.024], [0.641, 5.662, 19.943], [5.938, 8.92, 19.755], [7.37, 2.011, 18.627], [0.56, 3.794, 23.417], [7.384, 9.234, 18.445], [3.149, 5.546, 22.312], [1.705, 5.547, 23.835], [9.817, 0.298, 21.826], [10.406, 9.189, 16.67], [4.563, 7.292, 21.828], [6.958, 2.041, 23.838], [4.681, 0.194, 19.686], [8.699, 1.995, 20.186], [3.254, 0.149, 18.198], [10.098, 0.328, 19.684], [5.907, 1.997, 20.043], [0.744, 2.008, 19.998], [9.859, 7.402, 14.373], [2.53, 5.646, 16.4], [0.56, 7.294, 23.409], [8.664, 9.173, 20.132], [2.032, 7.295, 22.017], [4.516, 9.042, 23.784], [8.399, 9.043, 22.304], [7.384, 5.515, 18.581], [6.154, 0.364, 18.17], [7.283, 7.294, 22.016], [1.707, 9.041, 23.834], [10.015, 7.357, 19.695], [9.764, 9.045, 23.779], [4.514, 5.547, 23.789], [5.627, 1.206, 15.208], [6.298, 5.115, 16.182], [6.718, 10.334, 14.268], [8.373, 4.333, 14.279], [3.951, 3.097, 11.948], [5.322, 8.952, 13.804], [10.1, 0.64, 16.044], [0.529, 7.068, 17.834], [5.271, 3.156, 16.158], [4.437, 2.018, 13.488], [5.764, 0.623, 12.592], [8.263, 7.299, 10.911], [8.75, 3.787, 16.068], [3.916, 3.159, 17.884], [7.392, 2.539, 16.478], [4.554, 6.982, 15.431], [7.434, 8.805, 16.201], [8.576, 0.313, 14.899], [0.924, 6.876, 11.841], [7.828, 2.968, 12.164], [1.188, 1.786, 12.436], [8.982, 5.55, 16.704], [1.134, 0.589, 14.808], [10.092, 8.101, 12.623], [4.536, 9.482, 12.143], [9.414, 7.5, 16.287]]}, "run_times": ["melt and quench of 2 cells with the learned potential PET-MAD, 64 runs (169 atoms): 3,575 to 5,745 s each on 4 vCPUs (AMD EPYC).", "r²SCAN relaxation, 128 runs (169 atoms): 101 to 1,097 s each on 16 vCPUs (AMD EPYC, Intel Xeon).", "HSE06 single point, 4 runs (169 atoms): 649 to 826 s each on 16 vCPUs (AMD EPYC, Intel Xeon)."]}